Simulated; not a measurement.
{"formula": "Pd(IO3)2", "space_group": "Pbca", "property": "relaxed structure and ground state", "method": {"name": "revPBE+D3", "program": "dft", "in_general": "The crystal is relaxed with density functional theory in a plane-wave PAW code, using revPBE+D3, with spin. That is revPBE, a GGA functional, with the D3(BJ) correction for dispersion forces. DFT starts from a learned potential's guess (PET-MAD or PET-OMat) where that lies near the starting structure, and from the starting structure too where the guess goes far. A few collinear magnetic orders are tried wherever a moment survives, and the relaxation keeps the starting symmetry unless such an order lowers it. All this is at 0 K, for perfectly ordered crystals, without zero-point energy, spin–orbit coupling or a Hubbard U."}, "values": {"volume_Å3_per_atom": 14.83, "density_g_per_cm3": 5.68, "formation_energy_eV_per_atom": -0.204, "band_gap_eV": 1.02, "least_direct_gap_eV": 1.15, "magnetic_order": "none"}, "structure": {"cell": {"a": 5.812, "b": 6.037, "c": 15.217}, "sites": [["Pd", "4a", 0, 0, 0], ["I", "8c", 0.035, 0.0837, 0.3476], ["O", "8c", 0.1231, 0.6706, 0.6049], ["O", "8c", 0.1825, -0.0144, 0.4478], ["O", "8c", 0.2378, 0.7277, 0.2853]], "relaxed_in": "revPBE+D3", "starting_structure": "a measured one from the Crystallography Open Database", "before_relaxation": {"space_group": "Pbca", "cell": {"a": 5.839, "b": 6.037, "c": 15.071}, "sites": [["Pd", "4a", 0, 0, 0], ["I", "8c", 0.0369, 0.0905, 0.3486], ["O", "8c", 0.1213, 0.6716, 0.6045], ["O", "8c", 0.1838, 0.0044, 0.448], ["O", "8c", 0.2449, 0.7341, 0.2859]]}}, "measured": ["Measured at an unlisted temperature: a = 5.839 Å, b = 6.037 Å and c = 15.071 Å (Sun et al., Inorganic Chemistry, 2010; COD 4316838). The relaxed volume is 0.5% larger. In the measured cell, the relaxed fractional coordinates put every atom within 0.12 Å of its measured place."], "notes_on_the_results": {"notes": ["Relaxed Pd(IO₃)₂: space group Pbca, 36 atoms in the primitive cell, 14.83 Å³ per atom, 5.68 g/cm³", "Neighbours: Pd has 4 O (2 at 2.01 and 2 at 2.03 Å) [PdO₄ square]. I has 3 O (1 at 1.84, 1 at 1.85 and 1 at 1.89 Å) [IO₃ trigonal pyramid]. O1 has 1 I at 1.89 Å and 1 Pd at 2.03 Å (I–O–Pd 122°). O2 has 1 I at 1.85 Å and 1 Pd at 2.01 Å (I–O–Pd 138°). O3 has 1 I at 1.84 Å.", "The strongest bonds, judged by their lengths, form layers, and the shortest contact between those is I–O at 2.71 Å.", "Formation energy: −0.204 eV per atom, from fcc Pd (space group Fm-3m), solid I₂ (space group Cmce) and O₂ molecules.", "Magnetism: no moments survive from a start with parallel spins.", "Band gap (revPBE+D3): 1.02 eV, indirect, from the zone-boundary point k = (0.5, 0.5, 0.5) to a point near k = (0, 0.2, 0). The least direct gap is 1.15 eV, at a point near k = (0, 0.17, 0). Here k is in the reciprocal axes of the conventional cell."]}, "run_times": {"this_calculation": ["The learned potential PET-MAD, first guess at the structure, which DFT may not use (36 atoms): 17 s on 4 vCPUs (Intel Xeon).", "revPBE+D3 single point (36 atoms, 18 k-points, spin-polarised): 66 s on 4 vCPUs (Intel Xeon).", "revPBE+D3 relaxation, 2 runs (36 atoms): 17 s (80 k-points, 2 steps) and 67 s (18 k-points, 11 steps) on 16 vCPUs (AMD EPYC).", "revPBE+D3 single point with band energies, 2 runs (36 atoms, 18 k-points): 13 s (bands at 30 k-points) and 26 s (bands at 50 k-points) on 16 vCPUs (AMD EPYC).", "s-dftd3, D3 dispersion energies at several volumes (36 atoms): 1 s on 4 vCPUs (AMD EPYC).", "Together these used 38 vCPU-minutes."]}}